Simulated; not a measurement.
{"material": "VSb₂ on AlN(000-1)", "family": "contacts to nitride semiconductors", "design": {"semiconductor": "AlN", "face": "(000-1)", "contact": "VSb2"}, "name": "VSb₂ on AlN(000-1)", "semiconductor": "AlN", "semiconductor_face": "(000-1)", "contact": "VSb2", "contact_structure": "relaxed from COD 8100157", "contact_space_group": "I4/mcm", "spin": "none, so any magnetic order is left out", "terminating_element": null, "segregated_element": null, "method": "Periodic cells of alternating semiconductor and contact, each with two interfaces and its own orientation of the contact, which takes the strain. The learned potential PET-MAD chose each cell's endings and arrangement. Our DFT code then relaxed all but the semiconductor's middle in r²SCAN (PAW, 480 eV). A barrier joins r²SCAN's Fermi level to the bulk's HSE06 band edges through the electrostatic potential in that middle, with spin–orbit coupling in the valence edge. It is the named face's, and the interface energy is the mean of that face's and the opposite one's. The interface energy is against the bulk semiconductor and the strained contact, whose strain energy is the learned potential's, at the chemical potentials given, which are in the middle of any range that is left free, and against the pure element for any added atoms. That with no reservoir has each cell at the potentials that favour it least, of those that the two crystals allow. A relaxation has settled once its forces are under 0.12 eV/Å and the next step promises under 0.03 eV, or once they are under 0.35 eV/Å and two steps have gained under 0.03 eV.", "check_against_measurements": {"summary": "This method failed its comparison with measurements on such contacts. Against published electron barriers of 13 contacts on GaN and AlN, it was 1.16 eV off (root mean square), though studies of n-type and p-type layers differ by more than that among themselves. Within one study, the difference between two contacts was 1.00 eV off, which is worse than the 0.42 eV of predicting none. AlGaN₂, BN, most compounds and interface energies are unchecked. That comparison came before the search was made to favour stoichiometric faces, and a rerun of most of its cases was still worse than predicting none. The calculated gaps of GaN and AlN are 3.15 and 5.61 eV, against a measured 3.43 (Liu et al., MRS Proceedings) and 6.02 (Physical Review B 82, 075208, 2010). So these values are this method's, and aren't known to be a real contact's.", "properties": {}}, "notes": ["on this polar face the barrier is rough, as the potential's slope in the semiconductor's middle is followed in a straight line to the face", "every interface is clean and at 0 K; the search lets the outer 3 to 4 Å of each crystal mix, which for a reactive metal can take up most or all of the contact, as that may be only 11 Å thick", "the search is short and can miss the lowest arrangement, and the barriers have no image lowering or band bending", "the k-mesh is shifted to leave out the zone's centre, so states at a band's very edge aren't sampled; a negative barrier means that the Fermi level lies in the band, and its size is rough", "VASP supplied the band edges' small steps from the k-mesh to the true extrema, and the spin–orbit shift", "in choosing the cells, any more or less N than a stoichiometric face has was priced at whichever end of the semiconductor's range of chemical potentials favours it least", "the search could add or remove outer atoms, so the element that meets the contact needn't be the one that usually ends this face"], "electron_barrier_eV": 2.93, "hole_barrier_eV": 2.68, "hse06_band_gap_eV": 5.61, "interface_energy_J_per_m2": 2.03, "interface_energy_with_no_reservoir_J_per_m2": 2.05, "values_are": "means over the cells", "cells_without_a_result": 0, "barrier_standard_error_eV": 0.14, "barrier_standard_error_is": "from the 0.27 eV by which such a contact's cells usually scatter", "chemical_potentials_against_the_elements_eV": {"Al": -1.63, "N": -1.63, "V": -0.09, "Sb": -0.04}, "cells": [{"contact_face": "(112)", "contact_strains_percent": [0.3, -0.7], "area_angstrom2": 50.1, "formula": "Al54N54Sb22V11", "electron_barrier_eV": 3.01, "hole_barrier_eV": 2.59, "interface_energy_J_per_m2": 2.03, "rough_electron_barrier_at_the_opposite_face_eV": 2.12, "k_mesh": [6, 4, 1], "largest_force_eV_per_angstrom": 0.026, "relaxation_settled": true, "thickest_mixed_layer_angstrom": 0.0, "contact_atoms": 33, "contact_atoms_over_3.6_angstrom_from_the_semiconductors": 24, "structure_from_the_learned_potential": {"lattice_angstrom": [[4.659, 2.69, 0.0], [-4.659, 8.069, 0.0], [-2.292, -0.436, 37.194]], "species": ["Sb", "V", "Sb", "V", "Sb", "Sb", "Sb", "Sb", "Sb", "Al", "Al", "Al", "Al", "Al", "Al", "N", "N", "N", "N", "N", "N", "Al", "Al", "Al", "Al", "Al", "Al", "N", "N", "N", "N", "N", "N", "Al", "Al", "Al", "Al", "Al", "Al", "N", "N", "N", "N", "N", "N", "Al", "Al", "Al", "Al", "Al", "Al", "N", "N", "N", "N", "N", "N", "Al", "Al", "Al", "Al", "Al", "Al", "N", "N", "N", "N", "N", "N", "Al", "Al", "Al", "Al", "Al", "Al", "N", "N", "N", "N", "N", "N", "Al", "Al", "Al", "Al", "Al", "Al", "N", "N", "N", "N", "N", "N", "Al", "Al", "Al", "Al", "Al", "Al", "N", "N", "N", "N", "N", "N", "Al", "Al", "Al", "Al", "Al", "Al", "N", "N", "N", "N", "N", "N", "V", "Sb", "Sb", "V", "V", "Sb", "Sb", "Sb", "Sb", "V", "V", "Sb", "Sb", "Sb", "V", "Sb", "V", "Sb", "Sb", "Sb", "V", "Sb", "V", "Sb"], "cartesian_positions_angstrom": [[-0.618, 5.962, -15.969], [-3.02, 7.175, -15.372], [2.072, 3.766, -15.093], [-0.686, 3.291, -15.073], [-1.18, 9.258, -15.052], [1.537, 7.138, -14.381], [-0.183, 5.078, -12.853], [-2.422, 7.005, -12.652], [-0.015, 1.952, -12.573], [-1.49, 2.662, -10.286], [-3.072, 5.455, -10.283], [-0.019, 0.046, -10.278], [1.482, 2.656, -10.246], [-1.573, 8.046, -10.214], [0.027, 5.356, -10.122], [1.597, 6.312, -9.77], [-0.017, 8.984, -9.74], [3.045, 3.552, -9.687], [-3.114, 8.944, -9.642], [-1.513, 6.271, -9.605], [0.001, 3.586, -9.573], [1.575, 6.29, -7.768], [-0.006, 8.974, -7.766], [3.086, 3.575, -7.75], [-3.112, 8.962, -7.723], [-1.544, 6.28, -7.702], [0.004, 3.577, -7.687], [1.547, 8.074, -7.199], [4.648, 2.687, -7.192], [3.096, 5.371, -7.182], [-1.548, 8.077, -7.181], [0.025, 5.39, -7.183], [1.554, 2.677, -7.156], [1.549, 8.069, -5.266], [-1.55, 8.073, -5.259], [3.101, 5.376, -5.259], [0.009, 5.384, -5.258], [-0.003, -0.002, -5.264], [1.557, 2.686, -5.248], [0.001, 8.966, -4.693], [1.551, 0.891, -4.692], [1.555, 6.28, -4.69], [-1.553, 6.275, -4.703], [3.108, 3.585, -4.689], [-0.002, 3.587, -4.698], [0.0, 8.966, -2.781], [1.553, 0.897, -2.781], [1.553, 6.276, -2.781], [-1.553, 6.276, -2.781], [3.106, 3.586, -2.781], [0.0, 3.586, -2.781], [1.553, 8.069, -2.193], [-1.553, 8.069, -2.193], [3.106, 5.38, -2.193], [0.0, 5.38, -2.193], [0.0, 0.0, -2.193], [1.553, 2.69, -2.193], [1.553, 8.069, -0.294], [-1.553, 8.069, -0.294], [3.106, 5.38, -0.294], [0.0, 5.38, -0.294], [0.0, 0.0, -0.294], [1.553, 2.69, -0.294], [0.0, 8.966, 0.294], [1.553, 0.897, 0.294], [1.553, 6.276, 0.294], [-1.553, 6.276, 0.294], [3.106, 3.586, 0.294], [0.0, 3.586, 0.294], [0.0, 8.966, 2.193], [1.553, 0.897, 2.193], [1.553, 6.276, 2.193], [-1.553, 6.276, 2.193], [3.106, 3.586, 2.193], [0.0, 3.586, 2.193], [1.553, 8.069, 2.781], [-1.553, 8.069, 2.781], [3.106, 5.38, 2.781], [0.0, 5.38, 2.781], [0.0, 0.0, 2.781], [1.553, 2.69, 2.781], [1.554, 8.069, 4.675], [-1.556, 8.067, 4.671], [3.111, 5.38, 4.676], [-0.003, 5.378, 4.67], [0.003, 0.004, 4.676], [1.556, 2.691, 4.691], [-0.005, 8.964, 5.264], [1.559, 0.889, 5.287], [1.549, 6.272, 5.264], [-1.552, 6.276, 5.288], [3.114, 3.591, 5.281], [-0.003, 3.594, 5.287], [1.545, 6.26, 7.141], [-0.018, 8.968, 7.141], [-1.542, 6.282, 7.18], [3.114, 3.591, 7.179], [-3.096, 8.956, 7.187], [-0.004, 3.6, 7.187], [1.534, 8.057, 7.725], [1.552, 2.689, 7.73], [0.008, 10.735, 7.774], [3.09, 5.399, 7.774], [-1.528, 8.062, 7.822], [0.006, 5.404, 7.823], [1.526, 8.049, 9.548], [1.618, 2.726, 9.608], [4.636, 2.701, 9.669], [3.106, 5.353, 9.671], [-1.53, 8.021, 9.735], [-0.028, 5.422, 9.738], [0.029, 3.592, 10.147], [1.572, 0.916, 10.145], [3.117, 3.592, 10.217], [-1.655, 6.216, 10.291], [0.057, 8.954, 10.45], [1.575, 6.328, 10.454], [-2.88, 5.513, 12.008], [-0.039, 3.521, 12.286], [1.492, 0.879, 12.286], [1.861, 5.699, 12.461], [-0.333, 9.509, 12.456], [-0.57, 6.841, 13.147], [3.106, 3.58, 13.979], [-3.507, 6.809, 14.718], [-2.054, 4.3, 14.72], [0.722, 4.895, 14.948], [-1.602, 8.927, 14.958], [0.622, 2.15, 15.522], [-0.432, 6.905, 16.472], [2.263, 4.766, 17.258], [-2.832, 8.23, 17.192], [3.709, 2.266, 17.256], [-0.505, 4.171, 17.242], [-2.952, 5.458, 17.99], [0.643, 2.173, 18.985], [-1.396, 8.063, 19.606], [-1.797, 3.43, 19.667], [0.099, 5.529, 19.686], [-4.15, 7.496, 19.629], [2.754, 3.419, 20.607]]}, "structure_relaxed_in_r2scan": {"lattice_angstrom": [[4.659, 2.69, 0.0], [-4.659, 8.069, 0.0], [-2.248, -0.305, 37.167]], "species": ["Sb", "V", "Sb", "V", "Sb", "Sb", "Sb", "Sb", "Sb", "Al", "Al", "Al", "Al", "Al", "Al", "N", "N", "N", "N", "N", "N", "Al", "Al", "Al", "Al", "Al", "Al", "N", "N", "N", "N", "N", "N", "Al", "Al", "Al", "Al", "Al", "Al", "N", "N", "N", "N", "N", "N", "Al", "Al", "Al", "Al", "Al", "Al", "N", "N", "N", "N", "N", "N", "Al", "Al", "Al", "Al", "Al", "Al", "N", "N", "N", "N", "N", "N", "Al", "Al", "Al", "Al", "Al", "Al", "N", "N", "N", "N", "N", "N", "Al", "Al", "Al", "Al", "Al", "Al", "N", "N", "N", "N", "N", "N", "Al", "Al", "Al", "Al", "Al", "Al", "N", "N", "N", "N", "N", "N", "Al", "Al", "Al", "Al", "Al", "Al", "N", "N", "N", "N", "N", "N", "V", "Sb", "Sb", "V", "V", "Sb", "Sb", "Sb", "Sb", "V", "V", "Sb", "Sb", "Sb", "V", "Sb", "V", "Sb", "Sb", "Sb", "V", "Sb", "V", "Sb"], "cartesian_positions_angstrom": [[-0.554, 5.898, -15.987], [-2.942, 7.117, -15.372], [2.137, 3.736, -15.122], [-0.621, 3.248, -15.111], [-1.13, 9.185, -15.094], [1.573, 7.057, -14.426], [-0.152, 5.119, -12.833], [-2.428, 6.992, -12.635], [-0.022, 1.931, -12.554], [-1.491, 2.67, -10.314], [-3.069, 5.456, -10.311], [-0.013, 0.05, -10.299], [1.476, 2.66, -10.283], [-1.577, 8.041, -10.248], [0.019, 5.357, -10.157], [1.594, 6.313, -9.757], [-0.021, 8.986, -9.743], [3.048, 3.557, -9.69], [-3.11, 8.95, -9.64], [-1.517, 6.274, -9.598], [-0.0, 3.588, -9.573], [1.571, 6.291, -7.793], [-0.009, 8.975, -7.792], [3.082, 3.578, -7.772], [-3.11, 8.966, -7.745], [-1.544, 6.281, -7.722], [0.002, 3.581, -7.708], [1.544, 8.076, -7.189], [4.647, 2.689, -7.187], [3.093, 5.374, -7.174], [-1.548, 8.079, -7.17], [0.022, 5.392, -7.168], [1.552, 2.68, -7.147], [1.547, 8.071, -5.275], [-1.551, 8.075, -5.267], [3.099, 5.378, -5.268], [0.008, 5.386, -5.265], [-0.005, -0.001, -5.275], [1.554, 2.687, -5.257], [-0.0, 8.969, -4.684], [1.55, 0.892, -4.683], [1.555, 6.282, -4.68], [-1.554, 6.276, -4.692], [3.106, 3.587, -4.681], [-0.003, 3.588, -4.688], [0.0, 8.966, -2.781], [1.553, 0.897, -2.781], [1.553, 6.276, -2.781], [-1.553, 6.276, -2.781], [3.106, 3.586, -2.781], [0.0, 3.586, -2.781], [1.553, 8.069, -2.193], [-1.553, 8.069, -2.193], [3.106, 5.38, -2.193], [0.0, 5.38, -2.193], [0.0, 0.0, -2.193], [1.553, 2.69, -2.193], [1.553, 8.069, -0.294], [-1.553, 8.069, -0.294], [3.106, 5.38, -0.294], [0.0, 5.38, -0.294], [0.0, 0.0, -0.294], [1.553, 2.69, -0.294], [0.0, 8.966, 0.294], [1.553, 0.897, 0.294], [1.553, 6.276, 0.294], [-1.553, 6.276, 0.294], [3.106, 3.586, 0.294], [0.0, 3.586, 0.294], [0.0, 8.966, 2.193], [1.553, 0.897, 2.193], [1.553, 6.276, 2.193], [-1.553, 6.276, 2.193], [3.106, 3.586, 2.193], [0.0, 3.586, 2.193], [1.553, 8.069, 2.781], [-1.553, 8.069, 2.781], [3.106, 5.38, 2.781], [0.0, 5.38, 2.781], [0.0, 0.0, 2.781], [1.553, 2.69, 2.781], [1.55, 8.068, 4.683], [-1.559, 8.066, 4.677], [3.109, 5.377, 4.685], [-0.006, 5.376, 4.677], [-0.001, 0.003, 4.685], [1.554, 2.69, 4.701], [-0.008, 8.963, 5.251], [1.556, 0.888, 5.277], [1.546, 6.27, 5.251], [-1.555, 6.275, 5.276], [3.111, 3.589, 5.275], [-0.005, 3.593, 5.277], [1.54, 6.256, 7.14], [-0.023, 8.964, 7.14], [-1.545, 6.28, 7.182], [3.11, 3.588, 7.192], [-3.1, 8.952, 7.192], [-0.008, 3.597, 7.193], [1.53, 8.055, 7.694], [1.548, 2.686, 7.714], [0.006, 10.73, 7.754], [3.084, 5.398, 7.753], [-1.535, 8.06, 7.798], [0.002, 5.399, 7.798], [1.517, 8.048, 9.531], [1.607, 2.72, 9.614], [4.637, 2.691, 9.672], [3.096, 5.358, 9.671], [-1.535, 8.019, 9.74], [-0.034, 5.418, 9.74], [0.021, 3.587, 10.12], [1.566, 0.912, 10.123], [3.115, 3.591, 10.172], [-1.666, 6.21, 10.254], [0.044, 8.945, 10.403], [1.558, 6.324, 10.404], [-2.914, 5.49, 11.984], [-0.069, 3.509, 12.279], [1.451, 0.874, 12.281], [1.855, 5.675, 12.475], [-0.362, 9.525, 12.478], [-0.574, 6.839, 13.112], [3.063, 3.564, 13.986], [-3.5, 6.823, 14.721], [-2.047, 4.31, 14.722], [0.706, 4.892, 14.922], [-1.621, 8.922, 14.916], [0.619, 2.148, 15.485], [-0.388, 6.938, 16.412], [2.291, 4.78, 17.222], [-2.811, 8.248, 17.233], [3.732, 2.283, 17.206], [-0.474, 4.185, 17.252], [-2.909, 5.482, 17.941], [0.735, 2.227, 18.963], [-1.276, 8.114, 19.581], [-1.703, 3.494, 19.628], [0.198, 5.593, 19.628], [-4.044, 7.524, 19.575], [2.895, 3.488, 20.539]]}}, {"contact_face": "(101)", "contact_strains_percent": [4.2, -0.8], "area_angstrom2": 58.5, "formula": "Al63N63Sb23V12", "electron_barrier_eV": 2.82, "hole_barrier_eV": 2.79, "interface_energy_J_per_m2": 1.99, "rough_electron_barrier_at_the_opposite_face_eV": 2.42, "k_mesh": [6, 4, 1], "largest_force_eV_per_angstrom": 0.171, "relaxation_settled": true, "thickest_mixed_layer_angstrom": 0.0, "contact_atoms": 35, "contact_atoms_over_3.6_angstrom_from_the_semiconductors": 23, "structure_from_the_learned_potential": {"lattice_angstrom": [[4.659, 2.69, 0.0], [-7.765, 8.069, 0.0], [3.123, -3.275, 35.77]], "species": ["Sb", "Sb", "V", "V", "Sb", "Sb", "V", "Sb", "Sb", "Sb", "Sb", "Al", "Al", "Al", "Al", "Al", "Al", "Al", "N", "N", "N", "N", "N", "N", "N", "Al", "Al", "Al", "Al", "Al", "Al", "Al", "N", "N", "N", "N", "N", "N", "N", "Al", "Al", "Al", "Al", "Al", "Al", "Al", "N", "N", "N", "N", "N", "N", "N", "Al", "Al", "Al", "Al", "Al", "Al", "Al", "N", "N", "N", "N", "N", "N", "N", "Al", "Al", "Al", "Al", "Al", "Al", "Al", "N", "N", "N", "N", "N", "N", "N", "Al", "Al", "Al", "Al", "Al", "Al", "Al", "N", "N", "N", "N", "N", "N", "N", "Al", "Al", "Al", "Al", "Al", "Al", "Al", "N", "N", "N", "N", "N", "N", "N", "Al", "Al", "Al", "Al", "Al", "Al", "Al", "N", "N", "N", "N", "N", "N", "N", "Al", "Al", "Al", "Al", "Al", "Al", "Al", "N", "N", "N", "N", "N", "N", "N", "V", "V", "Sb", "V", "Sb", "Sb", "Sb", "Sb", "V", "V", "Sb", "Sb", "Sb", "Sb", "V", "V", "Sb", "Sb", "Sb", "Sb", "V", "V", "Sb", "Sb"], "cartesian_positions_angstrom": [[2.806, 2.863, -15.704], [-3.489, 5.472, -15.417], [-0.91, 6.24, -15.268], [0.888, 0.761, -15.287], [-2.32, 8.75, -14.733], [-0.632, 3.574, -14.598], [1.598, 2.499, -13.378], [-4.836, 8.213, -13.227], [2.002, 5.055, -12.737], [-0.307, 0.599, -12.759], [-1.33, 6.257, -12.466], [1.526, 2.698, -10.402], [-1.513, 7.984, -10.264], [-4.662, 8.066, -10.27], [-3.022, 5.407, -10.218], [-0.037, 5.416, -10.186], [-1.602, 2.69, -10.186], [-0.003, 0.006, -10.166], [-4.639, 6.271, -9.75], [-3.08, 8.938, -9.755], [-0.017, 3.586, -9.717], [1.571, 0.91, -9.7], [3.068, 3.572, -9.665], [-3.132, 3.624, -9.636], [-1.549, 6.281, -9.481], [-4.654, 6.274, -7.764], [-3.093, 8.954, -7.768], [0.004, 3.582, -7.759], [1.562, 0.91, -7.764], [3.086, 3.582, -7.744], [-3.116, 3.598, -7.711], [-1.553, 6.276, -7.631], [-4.65, 8.07, -7.214], [-3.103, 10.753, -7.223], [-1.552, 2.692, -7.191], [1.545, 2.684, -7.178], [-1.545, 8.095, -7.166], [0.012, 5.36, -7.15], [-3.128, 5.383, -7.144], [-4.657, 8.071, -5.276], [-3.116, 5.38, -5.24], [-1.551, 8.085, -5.252], [-1.548, 2.688, -5.266], [0.009, 5.368, -5.244], [0.001, -0.001, -5.282], [1.55, 2.686, -5.264], [1.553, 0.891, -4.701], [-4.661, 6.286, -4.681], [-3.112, 8.97, -4.696], [-3.101, 3.584, -4.684], [-1.551, 6.28, -4.697], [3.108, 3.582, -4.701], [0.0, 3.578, -4.682], [1.553, 0.897, -2.781], [-4.659, 6.276, -2.781], [-3.106, 8.966, -2.781], [-3.106, 3.586, -2.781], [-1.553, 6.276, -2.781], [3.106, 3.586, -2.781], [0.0, 3.586, -2.781], [-4.659, 8.069, -2.193], [-3.106, 5.38, -2.193], [-1.553, 8.069, -2.193], [-1.553, 2.69, -2.193], [0.0, 5.38, -2.193], [0.0, 0.0, -2.193], [1.553, 2.69, -2.193], [-4.659, 8.069, -0.294], [-3.106, 5.38, -0.294], [-1.553, 8.069, -0.294], [-1.553, 2.69, -0.294], [0.0, 5.38, -0.294], [0.0, 0.0, -0.294], [1.553, 2.69, -0.294], [1.553, 0.897, 0.294], [-4.659, 6.276, 0.294], [-3.106, 8.966, 0.294], [-3.106, 3.586, 0.294], [-1.553, 6.276, 0.294], [3.106, 3.586, 0.294], [0.0, 3.586, 0.294], [1.553, 0.897, 2.193], [-4.659, 6.276, 2.193], [-3.106, 8.966, 2.193], [-3.106, 3.586, 2.193], [-1.553, 6.276, 2.193], [3.106, 3.586, 2.193], [0.0, 3.586, 2.193], [-4.659, 8.069, 2.781], [-3.106, 5.38, 2.781], [-1.553, 8.069, 2.781], [-1.553, 2.69, 2.781], [0.0, 5.38, 2.781], [0.0, 0.0, 2.781], [1.553, 2.69, 2.781], [-4.657, 8.076, 4.67], [-3.103, 5.376, 4.666], [-1.549, 8.068, 4.669], [-1.554, 2.691, 4.68], [-0.0, 5.376, 4.676], [0.004, 0.004, 4.671], [1.55, 2.688, 4.68], [1.554, 0.892, 5.294], [-4.652, 6.28, 5.262], [-3.1, 8.97, 5.268], [-3.112, 3.587, 5.287], [-1.556, 6.273, 5.278], [3.106, 3.584, 5.275], [-0.002, 3.586, 5.295], [-4.634, 6.288, 7.136], [-3.089, 8.978, 7.148], [-1.561, 6.272, 7.161], [3.099, 3.577, 7.16], [-3.128, 3.586, 7.177], [-0.007, 3.585, 7.194], [-6.211, 8.956, 7.192], [-1.521, 8.083, 7.733], [-4.617, 8.071, 7.765], [-1.577, 2.679, 7.772], [1.557, 2.68, 7.781], [-3.123, 10.747, 7.798], [-3.118, 5.383, 7.797], [-0.026, 5.389, 7.804], [-1.452, 8.041, 9.578], [-4.611, 8.118, 9.634], [-1.593, 2.662, 9.645], [1.579, 2.628, 9.666], [0.0, 0.017, 9.694], [-3.126, 5.416, 9.69], [-0.095, 5.415, 9.701], [-0.028, 3.586, 10.146], [-6.187, 8.88, 10.218], [-3.149, 3.605, 10.238], [-2.954, 8.93, 10.326], [-1.637, 6.342, 10.297], [3.095, 3.589, 10.337], [-4.651, 6.363, 10.38], [-6.164, 6.882, 11.772], [-2.913, 7.36, 11.885], [0.36, 3.191, 12.212], [3.025, 3.826, 12.389], [-3.144, 3.458, 12.387], [-4.693, 9.227, 12.726], [-1.168, 5.974, 13.628], [0.528, 0.37, 13.888], [-2.48, 8.418, 14.124], [-1.167, 3.276, 14.363], [-4.503, 6.422, 14.269], [1.736, 3.812, 14.876], [-4.69, 9.582, 16.121], [-3.204, 4.287, 15.907], [-0.468, 4.927, 16.301], [-6.635, 7.582, 16.415], [-0.406, 2.04, 16.824], [-1.947, 7.425, 16.699], [1.672, 4.172, 18.126], [-4.486, 6.824, 18.064], [0.176, 6.618, 18.42], [-6.037, 9.339, 18.578], [-1.677, 4.511, 18.9], [-3.27, 10.022, 18.981]]}, "structure_relaxed_in_r2scan": {"lattice_angstrom": [[4.659, 2.69, 0.0], [-7.765, 8.069, 0.0], [3.099, -3.562, 35.735]], "species": ["Sb", "Sb", "V", "V", "Sb", "Sb", "V", "Sb", "Sb", "Sb", "Sb", "Al", "Al", "Al", "Al", "Al", "Al", "Al", "N", "N", "N", "N", "N", "N", "N", "Al", "Al", "Al", "Al", "Al", "Al", "Al", "N", "N", "N", "N", "N", "N", "N", "Al", "Al", "Al", "Al", "Al", "Al", "Al", "N", "N", "N", "N", "N", "N", "N", "Al", "Al", "Al", "Al", "Al", "Al", "Al", "N", "N", "N", "N", "N", "N", "N", "Al", "Al", "Al", "Al", "Al", "Al", "Al", "N", "N", "N", "N", "N", "N", "N", "Al", "Al", "Al", "Al", "Al", "Al", "Al", "N", "N", "N", "N", "N", "N", "N", "Al", "Al", "Al", "Al", "Al", "Al", "Al", "N", "N", "N", "N", "N", "N", "N", "Al", "Al", "Al", "Al", "Al", "Al", "Al", "N", "N", "N", "N", "N", "N", "N", "Al", "Al", "Al", "Al", "Al", "Al", "Al", "N", "N", "N", "N", "N", "N", "N", "V", "V", "Sb", "V", "Sb", "Sb", "Sb", "Sb", "V", "V", "Sb", "Sb", "Sb", "Sb", "V", "V", "Sb", "Sb", "Sb", "Sb", "V", "V", "Sb", "Sb"], "cartesian_positions_angstrom": [[2.849, 2.849, -15.652], [-3.393, 5.378, -15.393], [-0.804, 6.16, -15.245], [0.949, 0.764, -15.235], [-2.23, 8.68, -14.726], [-0.512, 3.401, -14.63], [1.676, 2.38, -13.322], [-4.774, 8.087, -13.241], [2.085, 4.994, -12.788], [-0.296, 0.48, -12.756], [-1.355, 6.221, -12.445], [1.538, 2.695, -10.438], [-1.514, 7.97, -10.286], [-4.664, 8.073, -10.293], [-3.023, 5.403, -10.269], [-0.044, 5.419, -10.22], [-1.591, 2.69, -10.245], [-0.002, 0.008, -10.168], [-4.643, 6.272, -9.748], [-3.077, 8.934, -9.738], [-0.012, 3.589, -9.716], [1.572, 0.899, -9.683], [3.078, 3.579, -9.655], [-3.124, 3.617, -9.649], [-1.56, 6.276, -9.474], [-4.652, 6.272, -7.792], [-3.09, 8.95, -7.789], [0.005, 3.581, -7.79], [1.565, 0.906, -7.78], [3.085, 3.585, -7.767], [-3.113, 3.595, -7.746], [-1.555, 6.272, -7.649], [-4.646, 8.067, -7.2], [-3.105, 10.752, -7.209], [-1.551, 2.693, -7.182], [1.545, 2.683, -7.171], [-1.542, 8.093, -7.156], [0.015, 5.36, -7.146], [-3.13, 5.377, -7.136], [-4.656, 8.067, -5.284], [-3.116, 5.378, -5.249], [-1.551, 8.085, -5.26], [-1.55, 2.688, -5.276], [0.011, 5.366, -5.256], [0.002, -0.002, -5.29], [1.55, 2.688, -5.274], [1.554, 0.893, -4.692], [-4.66, 6.283, -4.671], [-3.112, 8.969, -4.685], [-3.101, 3.584, -4.674], [-1.549, 6.279, -4.688], [3.109, 3.582, -4.691], [-0.001, 3.577, -4.674], [1.553, 0.897, -2.781], [-4.659, 6.276, -2.781], [-3.106, 8.966, -2.781], [-3.106, 3.586, -2.781], [-1.553, 6.276, -2.781], [3.106, 3.586, -2.781], [0.0, 3.586, -2.781], [-4.659, 8.069, -2.193], [-3.106, 5.38, -2.193], [-1.553, 8.069, -2.193], [-1.553, 2.69, -2.193], [0.0, 5.38, -2.193], [0.0, 0.0, -2.193], [1.553, 2.69, -2.193], [-4.659, 8.069, -0.294], [-3.106, 5.38, -0.294], [-1.553, 8.069, -0.294], [-1.553, 2.69, -0.294], [0.0, 5.38, -0.294], [0.0, 0.0, -0.294], [1.553, 2.69, -0.294], [1.553, 0.897, 0.294], [-4.659, 6.276, 0.294], [-3.106, 8.966, 0.294], [-3.106, 3.586, 0.294], [-1.553, 6.276, 0.294], [3.106, 3.586, 0.294], [0.0, 3.586, 0.294], [1.553, 0.897, 2.193], [-4.659, 6.276, 2.193], [-3.106, 8.966, 2.193], [-3.106, 3.586, 2.193], [-1.553, 6.276, 2.193], [3.106, 3.586, 2.193], [0.0, 3.586, 2.193], [-4.659, 8.069, 2.781], [-3.106, 5.38, 2.781], [-1.553, 8.069, 2.781], [-1.553, 2.69, 2.781], [0.0, 5.38, 2.781], [0.0, 0.0, 2.781], [1.553, 2.69, 2.781], [-4.659, 8.074, 4.68], [-3.106, 5.373, 4.675], [-1.552, 8.067, 4.679], [-1.555, 2.689, 4.688], [-0.002, 5.375, 4.683], [0.005, 0.002, 4.681], [1.55, 2.684, 4.691], [1.555, 0.89, 5.288], [-4.653, 6.278, 5.249], [-3.101, 8.968, 5.259], [-3.112, 3.584, 5.274], [-1.558, 6.27, 5.264], [3.108, 3.582, 5.262], [-0.002, 3.586, 5.28], [-4.639, 6.284, 7.136], [-3.093, 8.971, 7.155], [-1.563, 6.266, 7.163], [3.105, 3.578, 7.162], [-3.126, 3.582, 7.181], [-0.006, 3.586, 7.191], [-6.21, 8.953, 7.207], [-1.523, 8.074, 7.706], [-4.621, 8.061, 7.748], [-1.571, 2.682, 7.747], [1.558, 2.689, 7.748], [-3.123, 10.742, 7.772], [-3.121, 5.378, 7.767], [-0.026, 5.385, 7.781], [-1.462, 8.038, 9.573], [-4.633, 8.087, 9.649], [-1.591, 2.659, 9.641], [1.6, 2.64, 9.646], [0.002, 0.017, 9.699], [-3.149, 5.401, 9.681], [-0.094, 5.411, 9.7], [-0.021, 3.582, 10.131], [-6.188, 8.912, 10.154], [-3.148, 3.589, 10.2], [-2.971, 8.905, 10.268], [-1.647, 6.326, 10.263], [3.106, 3.603, 10.285], [-4.68, 6.333, 10.345], [-6.307, 6.766, 11.857], [-2.898, 7.295, 11.876], [0.427, 3.209, 12.179], [3.053, 3.812, 12.425], [-3.072, 3.642, 12.414], [-4.607, 9.209, 12.715], [-1.016, 5.81, 13.695], [0.576, 0.344, 13.944], [-2.433, 8.348, 14.233], [-1.007, 2.929, 14.394], [-4.445, 6.302, 14.325], [1.783, 3.611, 14.864], [-4.631, 9.337, 16.041], [-3.095, 4.038, 15.883], [-0.365, 4.682, 16.388], [-6.543, 7.29, 16.404], [-0.35, 1.797, 16.866], [-1.85, 7.111, 16.709], [1.758, 3.826, 18.141], [-4.381, 6.5, 18.047], [0.249, 6.313, 18.425], [-5.968, 9.024, 18.538], [-1.609, 4.202, 18.917], [-3.202, 9.689, 18.954]]}}, {"contact_face": "(110)", "contact_strains_percent": [0.3, -3.5], "area_angstrom2": 25.1, "formula": "Al27N27Sb10V4", "electron_barrier_eV": 3.03, "hole_barrier_eV": 2.58, "interface_energy_J_per_m2": 2.29, "rough_electron_barrier_at_the_opposite_face_eV": 1.66, "k_mesh": [6, 6, 1], "largest_force_eV_per_angstrom": 0.08, "relaxation_settled": true, "thickest_mixed_layer_angstrom": 0.0, "contact_atoms": 14, "contact_atoms_over_3.6_angstrom_from_the_semiconductors": 9, "structure_from_the_learned_potential": {"lattice_angstrom": [[4.659, 2.69, 0.0], [-4.659, 2.69, 0.0], [0.539, 2.103, 34.362]], "species": ["Sb", "Sb", "Sb", "Al", "Al", "Al", "N", "N", "N", "Al", "Al", "Al", "N", "N", "N", "Al", "Al", "Al", "N", "N", "N", "Al", "Al", "Al", "N", "N", "N", "Al", "Al", "Al", "N", "N", "N", "Al", "Al", "Al", "N", "N", "N", "Al", "Al", "Al", "N", "N", "N", "Al", "Al", "Al", "N", "N", "N", "Al", "Al", "Al", "N", "N", "N", "Sb", "Sb", "Sb", "V", "V", "Sb", "Sb", "Sb", "Sb", "V", "V"], "cartesian_positions_angstrom": [[1.017, 4.176, -13.958], [-0.472, 1.398, -12.705], [2.537, 1.57, -12.705], [-1.548, 2.691, -10.218], [1.581, 2.666, -10.224], [-0.006, 0.034, -10.224], [0.019, 3.595, -9.736], [-3.103, 3.569, -9.637], [-1.565, 0.906, -9.638], [0.003, 3.588, -7.746], [-3.106, 3.581, -7.711], [-1.558, 0.898, -7.711], [-0.004, 5.372, -7.186], [1.545, 2.689, -7.186], [-1.543, 2.694, -7.186], [-1.548, 2.692, -5.254], [-0.001, -0.004, -5.255], [1.55, 2.689, -5.255], [1.552, 0.894, -4.701], [-1.555, 0.896, -4.701], [0.001, 3.586, -4.694], [1.553, 0.897, -2.781], [-1.553, 0.897, -2.781], [0.0, 3.586, -2.781], [-1.553, 2.69, -2.193], [0.0, 0.0, -2.193], [1.553, 2.69, -2.193], [-1.553, 2.69, -0.294], [0.0, 0.0, -0.294], [1.553, 2.69, -0.294], [1.553, 0.897, 0.294], [-1.553, 0.897, 0.294], [0.0, 3.586, 0.294], [1.553, 0.897, 2.193], [-1.553, 0.897, 2.193], [0.0, 3.586, 2.193], [-1.553, 2.69, 2.781], [0.0, 0.0, 2.781], [1.553, 2.69, 2.781], [-1.555, 2.692, 4.678], [0.004, 0.001, 4.679], [1.555, 2.686, 4.678], [1.553, 0.896, 5.291], [-1.552, 0.897, 5.27], [0.001, 3.585, 5.269], [0.001, 3.585, 7.156], [-1.554, 0.898, 7.156], [1.555, 0.897, 7.194], [4.643, 2.68, 7.766], [-1.536, 2.681, 7.772], [1.554, 2.709, 7.771], [-4.607, 2.718, 9.647], [1.552, 2.633, 9.66], [-1.601, 2.715, 9.661], [1.552, 0.895, 10.197], [-1.554, 0.898, 10.262], [0.002, 3.582, 10.264], [3.177, 3.482, 12.378], [-0.049, 3.689, 12.38], [1.564, 0.9, 13.728], [1.552, 3.584, 14.679], [-0.777, 2.239, 14.68], [3.888, 2.242, 15.497], [0.832, 2.146, 17.004], [-2.38, 2.329, 17.005], [3.885, 2.236, 18.51], [-0.784, 2.233, 19.302], [1.551, 3.58, 19.303]]}, "structure_relaxed_in_r2scan": {"lattice_angstrom": [[4.659, 2.69, 0.0], [-4.659, 2.69, 0.0], [0.51, 2.089, 34.326]], "species": ["Sb", "Sb", "Sb", "Al", "Al", "Al", "N", "N", "N", "Al", "Al", "Al", "N", "N", "N", "Al", "Al", "Al", "N", "N", "N", "Al", "Al", "Al", "N", "N", "N", "Al", "Al", "Al", "N", "N", "N", "Al", "Al", "Al", "N", "N", "N", "Al", "Al", "Al", "N", "N", "N", "Al", "Al", "Al", "N", "N", "N", "Al", "Al", "Al", "N", "N", "N", "Sb", "Sb", "Sb", "V", "V", "Sb", "Sb", "Sb", "Sb", "V", "V"], "cartesian_positions_angstrom": [[1.033, 4.18, -13.927], [-0.392, 1.419, -12.681], [2.58, 1.63, -12.679], [-1.546, 2.694, -10.262], [1.57, 2.669, -10.274], [-0.008, 0.026, -10.272], [0.012, 3.594, -9.712], [-3.106, 3.567, -9.642], [-1.57, 0.906, -9.644], [0.001, 3.586, -7.772], [-3.11, 3.579, -7.745], [-1.561, 0.896, -7.746], [-0.007, 5.373, -7.173], [1.544, 2.688, -7.173], [-1.548, 2.692, -7.173], [-1.551, 2.691, -5.266], [-0.003, -0.004, -5.266], [1.548, 2.69, -5.266], [1.551, 0.895, -4.689], [-1.555, 0.896, -4.689], [-0.001, 3.586, -4.682], [1.553, 0.897, -2.781], [-1.553, 0.897, -2.781], [0.0, 3.586, -2.781], [-1.553, 2.69, -2.193], [0.0, 0.0, -2.193], [1.553, 2.69, -2.193], [-1.553, 2.69, -0.294], [0.0, 0.0, -0.294], [1.553, 2.69, -0.294], [1.553, 0.897, 0.294], [-1.553, 0.897, 0.294], [0.0, 3.586, 0.294], [1.553, 0.897, 2.193], [-1.553, 0.897, 2.193], [0.0, 3.586, 2.193], [-1.553, 2.69, 2.781], [0.0, 0.0, 2.781], [1.553, 2.69, 2.781], [-1.557, 2.692, 4.687], [0.005, 0.003, 4.688], [1.553, 2.685, 4.687], [1.554, 0.897, 5.288], [-1.553, 0.897, 5.257], [0.0, 3.586, 5.257], [0.0, 3.585, 7.156], [-1.553, 0.897, 7.156], [1.555, 0.898, 7.219], [4.638, 2.677, 7.746], [-1.53, 2.677, 7.753], [1.554, 2.716, 7.752], [-4.616, 2.715, 9.649], [1.551, 2.641, 9.662], [-1.595, 2.712, 9.664], [1.551, 0.896, 10.129], [-1.554, 0.899, 10.247], [0.002, 3.584, 10.246], [3.166, 3.461, 12.401], [-0.052, 3.706, 12.4], [1.559, 0.895, 13.717], [1.559, 3.59, 14.697], [-0.77, 2.237, 14.664], [3.887, 2.24, 15.524], [0.832, 2.138, 16.974], [-2.376, 2.341, 16.974], [3.887, 2.241, 18.504], [-0.783, 2.245, 19.288], [1.557, 3.574, 19.276]]}}, {"contact_face": "(100)", "contact_strains_percent": [-3.5, -5.4], "area_angstrom2": 33.4, "formula": "Al36N36Sb17V8", "electron_barrier_eV": 2.86, "hole_barrier_eV": 2.75, "interface_energy_J_per_m2": 1.83, "rough_electron_barrier_at_the_opposite_face_eV": 1.45, "k_mesh": [6, 4, 1], "largest_force_eV_per_angstrom": 0.092, "relaxation_settled": true, "thickest_mixed_layer_angstrom": 0.0, "contact_atoms": 25, "contact_atoms_over_3.6_angstrom_from_the_semiconductors": 19, "structure_from_the_learned_potential": {"lattice_angstrom": [[4.659, 2.69, 0.0], [-3.106, 5.38, 0.0], [-0.072, 3.365, 38.601]], "species": ["V", "V", "Sb", "Sb", "Sb", "Sb", "Al", "Al", "Al", "Al", "N", "N", "N", "N", "Al", "Al", "Al", "Al", "N", "N", "N", "N", "Al", "Al", "Al", "Al", "N", "N", "N", "N", "Al", "Al", "Al", "Al", "N", "N", "N", "N", "Al", "Al", "Al", "Al", "N", "N", "N", "N", "Al", "Al", "Al", "Al", "N", "N", "N", "N", "Al", "Al", "Al", "Al", "N", "N", "N", "N", "Al", "Al", "Al", "Al", "N", "N", "N", "N", "Al", "Al", "Al", "Al", "N", "N", "N", "N", "V", "V", "Sb", "Sb", "Sb", "Sb", "Sb", "V", "V", "Sb", "Sb", "Sb", "Sb", "V", "V", "Sb", "Sb", "Sb", "Sb"], "cartesian_positions_angstrom": [[2.47, 4.108, -14.986], [0.142, 2.764, -14.984], [-2.08, 3.927, -13.824], [2.365, 1.604, -13.823], [0.93, 4.146, -12.617], [-0.596, 1.41, -12.618], [-1.525, 2.658, -10.225], [1.541, 2.729, -10.222], [0.025, 5.348, -10.221], [-0.014, 0.036, -10.218], [-1.527, 6.285, -9.742], [1.573, 6.291, -9.742], [-0.02, 3.581, -9.597], [3.092, 3.57, -9.597], [1.56, 0.901, -7.747], [1.561, 6.28, -7.748], [-0.008, 3.583, -7.694], [3.1, 3.582, -7.694], [0.007, 5.392, -7.199], [-3.092, 5.378, -7.2], [3.093, 5.379, -7.169], [1.547, 2.677, -7.17], [3.101, 5.381, -5.247], [0.002, 5.385, -5.26], [0.007, -0.002, -5.26], [1.552, 2.684, -5.248], [1.549, 6.278, -4.695], [1.554, 0.892, -4.695], [3.11, 3.582, -4.702], [-0.001, 3.589, -4.702], [1.553, 6.276, -2.781], [1.553, 0.897, -2.781], [3.106, 3.586, -2.781], [0.0, 3.586, -2.781], [3.106, 5.38, -2.193], [0.0, 5.38, -2.193], [0.0, 0.0, -2.193], [1.553, 2.69, -2.193], [3.106, 5.38, -0.294], [0.0, 5.38, -0.294], [0.0, 0.0, -0.294], [1.553, 2.69, -0.294], [1.553, 6.276, 0.294], [1.553, 0.897, 0.294], [3.106, 3.586, 0.294], [0.0, 3.586, 0.294], [1.553, 6.276, 2.193], [1.553, 0.897, 2.193], [3.106, 3.586, 2.193], [0.0, 3.586, 2.193], [3.106, 5.38, 2.781], [0.0, 5.38, 2.781], [0.0, 0.0, 2.781], [1.553, 2.69, 2.781], [3.107, 5.379, 4.673], [0.001, 5.38, 4.671], [0.001, -0.001, 4.675], [1.555, 2.689, 4.673], [1.553, 6.274, 5.28], [1.555, 0.895, 5.282], [3.106, 3.586, 5.281], [0.0, 3.588, 5.277], [0.001, 3.589, 7.161], [3.104, 3.584, 7.168], [1.554, 6.275, 7.166], [-1.552, 6.276, 7.169], [1.554, 8.066, 7.772], [-1.548, 2.692, 7.774], [1.545, 2.69, 7.781], [0.004, 5.377, 7.792], [-1.546, 2.678, 9.649], [1.553, 8.067, 9.65], [1.55, 2.689, 9.666], [0.005, 5.384, 9.678], [3.104, 3.574, 10.205], [1.549, 0.899, 10.237], [1.564, 6.273, 10.262], [-0.004, 3.579, 10.308], [2.033, 6.251, 12.13], [-0.397, 3.583, 12.2], [3.011, 3.775, 12.418], [-1.499, 6.054, 12.431], [1.547, 6.252, 14.756], [-0.185, 3.858, 15.429], [3.317, 3.184, 15.761], [-2.235, 4.77, 17.036], [0.066, 6.1, 17.021], [2.331, 4.905, 17.959], [0.908, 1.984, 17.74], [0.744, 7.655, 19.211], [-0.603, 4.611, 19.222], [1.613, 3.427, 20.268], [-0.697, 2.095, 20.269], [-1.579, 6.294, 21.34], [1.718, 5.965, 21.339], [-0.004, 3.569, 22.606], [3.25, 3.307, 22.6]]}, "structure_relaxed_in_r2scan": {"lattice_angstrom": [[4.659, 2.69, 0.0], [-3.106, 5.38, 0.0], [-0.12, 3.377, 38.547]], "species": ["V", "V", "Sb", "Sb", "Sb", "Sb", "Al", "Al", "Al", "Al", "N", "N", "N", "N", "Al", "Al", "Al", "Al", "N", "N", "N", "N", "Al", "Al", "Al", "Al", "N", "N", "N", "N", "Al", "Al", "Al", "Al", "N", "N", "N", "N", "Al", "Al", "Al", "Al", "N", "N", "N", "N", "Al", "Al", "Al", "Al", "N", "N", "N", "N", "Al", "Al", "Al", "Al", "N", "N", "N", "N", "Al", "Al", "Al", "Al", "N", "N", "N", "N", "Al", "Al", "Al", "Al", "N", "N", "N", "N", "V", "V", "Sb", "Sb", "Sb", "Sb", "Sb", "V", "V", "Sb", "Sb", "Sb", "Sb", "V", "V", "Sb", "Sb", "Sb", "Sb"], "cartesian_positions_angstrom": [[2.505, 4.128, -14.999], [0.156, 2.792, -15.006], [-2.061, 3.959, -13.876], [2.392, 1.614, -13.881], [0.984, 4.149, -12.61], [-0.573, 1.472, -12.605], [-1.523, 2.661, -10.269], [1.543, 2.731, -10.27], [0.03, 5.342, -10.265], [-0.017, 0.045, -10.263], [-1.525, 6.281, -9.736], [1.57, 6.298, -9.736], [-0.018, 3.581, -9.6], [3.092, 3.573, -9.6], [1.562, 0.9, -7.783], [1.562, 6.283, -7.784], [-0.006, 3.582, -7.725], [3.099, 3.584, -7.726], [0.009, 5.393, -7.192], [-3.091, 5.381, -7.191], [3.094, 5.382, -7.163], [1.549, 2.677, -7.164], [3.099, 5.382, -5.263], [0.002, 5.386, -5.276], [0.008, -0.001, -5.276], [1.552, 2.684, -5.264], [1.549, 6.279, -4.682], [1.555, 0.894, -4.682], [3.11, 3.584, -4.69], [-0.0, 3.589, -4.689], [1.553, 6.276, -2.781], [1.553, 0.897, -2.781], [3.106, 3.586, -2.781], [0.0, 3.586, -2.781], [3.106, 5.38, -2.193], [0.0, 5.38, -2.193], [0.0, 0.0, -2.193], [1.553, 2.69, -2.193], [3.106, 5.38, -0.294], [0.0, 5.38, -0.294], [0.0, 0.0, -0.294], [1.553, 2.69, -0.294], [1.553, 6.276, 0.294], [1.553, 0.897, 0.294], [3.106, 3.586, 0.294], [0.0, 3.586, 0.294], [1.553, 6.276, 2.193], [1.553, 0.897, 2.193], [3.106, 3.586, 2.193], [0.0, 3.586, 2.193], [3.106, 5.38, 2.781], [0.0, 5.38, 2.781], [0.0, 0.0, 2.781], [1.553, 2.69, 2.781], [3.106, 5.379, 4.687], [0.001, 5.38, 4.685], [-0.0, -0.0, 4.689], [1.554, 2.688, 4.686], [1.552, 6.275, 5.268], [1.554, 0.894, 5.269], [3.104, 3.586, 5.267], [0.001, 3.587, 5.261], [-0.001, 3.585, 7.164], [3.104, 3.588, 7.176], [1.554, 6.275, 7.175], [-1.548, 6.273, 7.177], [1.554, 8.07, 7.746], [-1.548, 2.694, 7.748], [1.546, 2.69, 7.749], [0.007, 5.371, 7.761], [-1.547, 2.698, 9.658], [1.548, 8.087, 9.649], [1.552, 2.687, 9.658], [0.012, 5.375, 9.677], [3.092, 3.586, 10.171], [1.562, 0.898, 10.19], [1.56, 6.298, 10.217], [0.004, 3.575, 10.277], [1.979, 6.317, 12.125], [-0.377, 3.521, 12.223], [2.848, 3.841, 12.402], [-1.377, 6.0, 12.408], [1.532, 6.29, 14.674], [-0.234, 3.944, 15.351], [3.297, 3.206, 15.726], [-2.278, 4.779, 16.986], [0.081, 6.136, 16.971], [2.31, 4.917, 17.881], [0.878, 2.043, 17.553], [0.716, 7.681, 19.155], [-0.63, 4.643, 19.136], [1.585, 3.463, 20.203], [-0.722, 2.129, 20.197], [-1.594, 6.308, 21.241], [1.685, 6.016, 21.264], [-0.018, 3.591, 22.525], [3.224, 3.354, 22.522]]}}], "run_times": ["structure search with the learned potential PET-MAD, 4 runs (68 to 161 atoms): 451 to 771 s each on 16 vCPUs (AMD EPYC).", "r²SCAN relaxation in our DFT code, 4 runs (68 to 161 atoms): 59 to 514 s each on 16 vCPUs (AMD EPYC, Intel Xeon).", "r²SCAN single point in our DFT code (141 atoms): 644 s on 16 vCPUs (AMD EPYC).", "r²SCAN single point in our DFT code, 3 runs (68 to 161 atoms): 43 to 180 s each on 16 vCPUs (AMD EPYC)."]}